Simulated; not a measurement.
{"reaction": "SF4 → SF3 + F", "what": "Loss of F from sulfur tetrafluoride as a radical, in the gas", "about": "Each species is calculated as one uncharged molecule in vacuum, in its lowest form found, whatever its form in a real solid, liquid or vapour. Molecules are chosen to fill series, and some have never been made.", "series": ["Loss of F from MF4 as a radical, in the gas", "Loss of F from SFₙ as a radical, in the gas"], "method": {"program": "The DFT code, in Gaussian basis sets, with all electrons and scalar relativity (X2C).", "structures": "Shapes, conformers and spins were searched with the learned potential OrbMol-v2. The lowest few of each spin were then relaxed in PBE0-D3(BJ), which also gave the harmonic vibrations. That used x2c-TZVPPall on C and H, and the energies' basis on other atoms.", "energies": "Single points on those structures, each with a search for lower electronic states, in x2c-TZVPPall (quadruple zeta from K on) with added diffuse functions, and with no counterpoise correction. Open shells are unrestricted, and so is a singlet where that lowers it. Each species has the spin that is lowest in ωB97M-V, which is the main method. ωB97M(2) is a double hybrid.", "CCSD(T)": "On restricted Hartree–Fock orbitals, in x2c-TZVPPall, plus MP2's change on going to x2c-QZVPPall with added diffuse functions. Hf to Hg instead have cc-pwCVTZ-PP and cc-pwCVQZ-PP, with core potentials. The valence is correlated, with any shells just under it, and the rest is frozen. It isn't extrapolated to a complete basis.", "thermal_terms": "An ideal gas at 1 bar, of rigid rotors with PBE0-D3(BJ)'s unscaled harmonic vibrations. The entropy of modes under about 100 cm⁻¹ is damped by Grimme's formula. Only one conformer counts, so entropies and free energies of floppy molecules are rough. All the methods share these terms, and the spin–orbit shift.", "charges_and_bond_orders": "Intrinsic charges and spin populations come from the DFT code's own form of intrinsic atomic orbitals, and bond orders are Wiberg–Mayer indices in similar orbitals.", "spin_orbit_coupling": "Only degenerate radicals' first-order lowering is counted, from their PBE0 orbitals, or for a free atom from the DFT code's built-in PBE atom."}, "check_against_measurements": "This reaction counts as unchecked, as the check had too few cases like it. On 36 measured main-group bond enthalpies (nearly all to H, halogens or alkyls, and none of them to Ga or In), ωB97M-V is off by a mean of 10 kJ/mol (3.1%), and passes the marks that were set beforehand.", "check_of_the_search": "Of 139 random reactions that were searched again, with 2.5 times the effort and other random starts, 0 of 263 species and 2 of 32 saddles came out over 4 kJ/mol lower. The largest fall in a barrier was 41 kJ/mol (13%). The reaction enthalpies moved by a mean of 0.1 kJ/mol (0.04%). That leaves out 1 whose repeat hadn't ended.", "products_less_reactants": {"enthalpy_at_298_K_kJ_per_mol": {"ωB97M-V": 396.3, "PBE0-D3(BJ)": 379.2, "r²SCAN-D4": 386.3, "ωB97M(2)": 392.0, "CCSD(T)": 395.5}, "agreement": "The 5 values agree on its sign. They span 17 kJ/mol, or 4% of ωB97M-V's.", "its_parts_kJ_per_mol": {"ωB97M-V electronic energy": 404.4, "spin–orbit shift": -1.7, "PBE0-D3(BJ) zero-point energy": -12.0, "heating to 298 K": 5.6}, "PBE0-D3(BJ)_entropy_at_298_K_J_per_mol_K": 161, "ωB97M-V_Gibbs_energy_at_1_bar_kJ_per_mol": {"298 K": 348, "500 K": 316, "700 K": 283}, "D3(BJ)_dispersion's_part_of_PBE0's_value_kJ_per_mol": 1.9}, "the_broken_bond_in_PBE0-D3(BJ)": {"ligand": "F", "distances_Å": {"S–F": 1.651}, "bond_order": 0.6, "relaxed_force_constant_N_per_m": 314, "ligand's_intrinsic_charge_e": -0.53, "ligand's_Bader_charge_e": -0.67, "electronic_energy_to_part_the_unrelaxed_fragments_kJ_per_mol": 459, "their_relaxation_afterwards_kJ_per_mol": {"the rest": -72, "the ligand": 0}}, "ceilings_on_the_rate": {"method": "A rough ceiling, as no path was searched: the equilibrium constant, times the rate at which the two products would rejoin if every collision of hard spheres 5 Å across did so, and at most kT/h. A barrier to rejoining, a change of spin or the need to line up makes the real rate lower, perhaps by powers of ten. It's the forward rate alone, in the high-pressure limit, so a small molecule at a reactor's pressure can be far slower, and a surface far faster. The rates aren't checked against measurements, and an error of 10 kJ/mol changes one 8-fold at 300 °C. The methods share their entropies, whose error can be tenfold too, and isn't in the spread.", "200 °C": {"log10_of_the_rate_per_s": {"ωB97M-V": -25.4, "PBE0-D3(BJ)": -23.5, "r²SCAN-D4": -24.2, "ωB97M(2)": -24.9, "CCSD(T)": -25.3}, "spread_across_methods_in_powers_of_ten": 1.9, "in_ωB97M-V": {"set_by": "the products' parting", "ΔH_kJ_per_mol": 398, "log10_of_the_prefactor_of_exp(−ΔH/RT)_per_s": 18.5}}, "300 °C": {"log10_of_the_rate_per_s": {"ωB97M-V": -17.7, "PBE0-D3(BJ)": -16.2, "r²SCAN-D4": -16.8, "ωB97M(2)": -17.3, "CCSD(T)": -17.7}, "spread_across_methods_in_powers_of_ten": 1.6, "in_ωB97M-V": {"set_by": "the products' parting", "ΔH_kJ_per_mol": 398, "log10_of_the_prefactor_of_exp(−ΔH/RT)_per_s": 18.5}}, "400 °C": {"log10_of_the_rate_per_s": {"ωB97M-V": -12.4, "PBE0-D3(BJ)": -11.1, "r²SCAN-D4": -11.6, "ωB97M(2)": -12.1, "CCSD(T)": -12.3}, "spread_across_methods_in_powers_of_ten": 1.3, "in_ωB97M-V": {"set_by": "the products' parting", "ΔH_kJ_per_mol": 398, "log10_of_the_prefactor_of_exp(−ΔH/RT)_per_s": 18.5}}}, "species": [{"species": "SF4", "name": "sulfur tetrafluoride", "formula": "F4S", "spin": "singlet", "starts_relaxed": {"by the learned potential": 16, "by DFT, until clearly higher": 3}, "in_PBE0-D3(BJ)": {"bonds_to_the_centre": [{"ligand": "F", "count": 2, "distances_Å": {"S–F": 1.554}, "bond_order": 0.75, "relaxed_force_constant_N_per_m": 506, "ligand's_intrinsic_charge_e": -0.42}, {"ligand": "F", "count": 2, "distances_Å": {"S–F": 1.651}, "bond_order": 0.6, "relaxed_force_constant_N_per_m": 314, "ligand's_intrinsic_charge_e": -0.53}], "angles_degrees": {"F–S–F": [88, 101, 173]}, "centre's_charge_e": {"intrinsic": 1.9, "Bader": 2.7}, "dipole_moment_D": 0.61, "highest_filled_level_eV": -9.93, "orbital_gap_eV": 7.87, "zero_point_energy_kJ_per_mol": 30.8, "entropy_at_298_K_J_per_mol_K": 295, "strongest_harmonic_infrared_bands_[cm⁻¹,km/mol]": [[348, 9], [523, 19], [740, 634], [867, 173], [897, 107]], "atoms_Å": "S 0.000 0.000 0.000; F -0.096 -1.544 -0.149; F -1.476 0.425 -0.239; F -0.386 -0.197 1.593; F 0.217 0.078 -1.635"}}, {"species": "SF3", "name": "sulfur trifluoride", "formula": "F3S", "spin": "doublet", "⟨S²⟩_in_ωB97M-V": 0.753, "starts_relaxed": {"by the learned potential": 16, "by DFT, until clearly higher": 3}, "in_PBE0-D3(BJ)": {"bonds_to_the_centre": [{"ligand": "F", "count": 2, "distances_Å": {"S–F": 1.659}, "bond_order": 0.67, "relaxed_force_constant_N_per_m": 313, "ligand's_intrinsic_charge_e": -0.51}, {"ligand": "F", "count": 1, "distances_Å": {"S–F": 1.569}, "bond_order": 0.81, "relaxed_force_constant_N_per_m": 493, "ligand's_intrinsic_charge_e": -0.41}], "angles_degrees": {"F–S–F": [88, 164]}, "centre's_charge_e": {"intrinsic": 1.42, "Bader": 1.95}, "centre's_intrinsic_spin_population": 0.73, "dipole_moment_D": 0.64, "highest_filled_level_eV": -8.55, "orbital_gap_eV": 4.06, "zero_point_energy_kJ_per_mol": 18.8, "entropy_at_298_K_J_per_mol_K": 297, "strongest_harmonic_infrared_bands_[cm⁻¹,km/mol]": [[137, 6], [367, 12], [582, 10], [721, 553], [866, 108]], "atoms_Å": "S 0.000 0.000 0.000; F 1.385 -0.880 -0.242; F -0.356 -0.251 -1.507; F -1.155 1.191 0.013"}}, {"species": "F", "name": "fluorine atom", "formula": "F", "smiles": "[F]", "spin": "doublet", "⟨S²⟩_in_ωB97M-V": 0.752}], "run_times": ["search over shapes, conformers and spins, with the learned potential OrbMol-v2, 2 runs (4 to 5 atoms): 14 to 17 s each on 4 vCPUs (AMD EPYC).", "PBE0-D3(BJ) relaxations and vibrations, in the DFT code, 3 runs (1 to 5 atoms): 4 to 64 s each on 4 vCPUs (AMD EPYC).", "single points in four functionals, with PBE0's charges and bond orders, in the DFT code, 3 runs (1 to 5 atoms): 3 to 40 s each on 4 vCPUs (AMD EPYC).", "CCSD(T) in a triple-zeta basis, and MP2 in a quadruple-zeta one, in the DFT code (5 atoms): 15 s on 8 vCPUs (AMD EPYC).", "CCSD(T) in a triple-zeta basis, and MP2 in a quadruple-zeta one, in the DFT code, 2 runs (1 to 4 atoms): 4 to 40 s each on 4 vCPUs (AMD EPYC).", "PBE0-D3(BJ) single points of the two unrelaxed fragments, in the DFT code (4 atoms): 7 s on 4 vCPUs (AMD EPYC)."]}